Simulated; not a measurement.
{"formula": "FeAl2O4", "space_group": "Fd-3m", "property": "the elastic constants, and the bulk, shear and Young's moduli, in a hybrid", "method": {"name": "small strains in a hybrid, starting from the crystal as relaxed in r²SCANh", "program": "dft", "run_in": "r²SCANh", "in_general": "The crystal is strained slightly along each independent direction, in the hybrid that relaxed it and its own magnetic order. Each cell's atoms are relaxed on a coarse k-mesh, and r²SCAN's change of stress on a fine one corrects for that, except in a magnetic or correlated insulator, or where a strain nearly closes r²SCAN's gap. The moduli are Hill's means at 0 K. The DFT code relaxes the crystal and each strained cell's atoms, and gives the stresses. Our own scripts combine them and fit the constants."}, "caution": "Some of these results are doubtful; see the notes after them.", "structure": {"origin_choice": 2, "cell": {"a": 8.12}, "sites": [["Fe", "8a", 0.125, 0.125, 0.125], ["Al", "16d", 0.5, 0.5, 0.5], ["O", "32e", 0.2653, 0.2653, 0.2653]], "relaxed_in": "r²SCANh", "starting_structure": "a calculated one from the Materials Project"}, "values": {"bulk_modulus_in_GPa": null, "shear_modulus_in_GPa": null, "Young's_modulus_in_GPa": null}, "notes_on_the_results": {"notes": ["There are no reliable elastic constants in r²SCANh. A strained cell lies 4.4 meV per atom higher than it would if its stress were linear in the strain, so the stresses give no reliable elastic constants. That can happen where a strain lets an open shell's orbitals or spins settle into another state, or where the crystal is near an instability.", "A linear fit to the stresses all the same gives, in GPa, C₁₁ = 250, C₁₂ = 202, C₄₄ = 117 (atoms relaxed under strains of about 1%, averaged over magnetic domains). Hill's mean of those gives a bulk modulus of 218 GPa and a shear modulus of 62.7 GPa. These numbers may be far off, and don't count as results."]}, "run_times": {"this_calculation": ["r²SCANh relaxation in a fixed cell for the elastic constants, 5 runs (14 atoms, 75 k-points, spin-polarised): from 58 s (1 step) to 14 min (14 steps) on 16 vCPUs, summing to 34 min."]}}